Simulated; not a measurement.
{"property": "binding of a point defect to a dislocation", "host": "InP", "host_structure": "zinc-blende", "dislocation": "perfect screw dislocation", "burgers_vector": "1/2⟨110⟩, 4.18 Å long", "line": "⟨110⟩", "form": "glide set, reconstructed with a double period, which in r²SCAN lies 0.01 eV/Å above the lowest form found", "defect": "interstitial Cu", "series": ["Interstitials at the perfect screw dislocation (glide set) in InP, by defect", "Interstitial Cu at the dislocations of InP, by dislocation"], "definition": "The defect's energy in the perfect crystal less that at its best place found at the core, each over the same cell without it, so that a positive value means attraction. The defect is defined by the atoms added and removed, and may take any shape. The main value has the Fermi level at the middle of each method's own gap, and on each side the charge that HSE06 makes stable there, among those found. The cores' own bands keep their filling.", "cell": "A periodic cell of 576 atoms, 16.7 Å long along the line, has two straight dislocations of opposite sign. Each lies 20 Å from the nearest other, and the cell was strained to cancel its mean stress, except along the line. They were begun undissociated, and the cell is too small for widely split partials. One dislocation takes the defect.", "method": "Plane-wave PAW DFT in our DFT code, at 0 K, with no vibrations or spin–orbit coupling. Every run has a cutoff of 330 eV (the middle of its fade, and below the program's default for many elements) and Gaussian smearing of 0.01 eV. r²SCAN relaxed the structures, at its own lattice. The values in HSE06 and a dielectric-dependent r²SCAN hybrid (10.3% exact exchange, which is 1/ε∞ in r²SCAN) are single points on those. Each supercell's energy follows our DFT code's search for lower electronic states, magnetic ones included. The reference is a perfect supercell of 576 atoms with the same length along the line. Forces are under 0.02 eV/Å, at the k-point (¼, ¼, ¼). Charged cells have Kumagai and Oba's correction, with r²SCAN's static permittivity (a mean of 12.7), and the two cells are aligned by the potential at the atoms farthest from the cores. A charge counts only where our own test finds its carriers bound to the defect, and not spread through the cell or along a core. A carrier that only a hybrid's own relaxation would trap is missed.", "search": "At the core the learned potential PET-MAD made 96 relaxations, from unlike hollows and other places and from random leaps. At each charge of the main search another learned potential relaxed 76 starts. In 168 more in all, the interstitial had changed places with a near atom. DFT relaxed 25 structures: the lowest of those, and at other charges its own lowest and some with a bond opened. The perfect crystal was searched likewise, with 7 in DFT.", "known_errors": "This kind of calculation missed its small check against measurements. In Si, r²SCAN binds neutral O 44% and neutral B 90% more strongly than measured, and neutral Au 53% more weakly, though measurements average over sites. A weaker check of sites, mostly against images of nitride alloys, passed with 9 of 10: in eight cases in GaN, AlN and diamond (four from one experiment) r²SCAN puts the solute on the observed side of the core, as its size alone would, and in GaN it picks the dislocation that gathers more Al, but not the one that gathers more Mg. Binding energies in other hosts, and the charge levels, are unchecked. In 15 repeats, a cell with 1.8 times the atoms changed r²SCAN's binding by 0.025 eV (3%) on average, and by up to 0.08 eV (20%) for a charged dopant in GaAs. In 5, a longer line changed it by 0.016 eV (1%) on average. In 29 random cases, two searches from different seeds, one twice as wide and neither with exchanges of atoms, gave main values within 0.05 eV in 25. For a vacancy and an interstitial in SiC they differed by 0.6 and 0.7 eV (19 and 66%). In 6 cases the energy at some charge differed by over 0.1 eV, so the other charges and the levels are less sure. On 67 bindings in 14 semiconductors, r²SCAN in VASP differed by 0.024 eV (2%) on average, and at most by 0.18 eV (43%), for Cu in InP. That leaves out five in which VASP ended in another spin state, and those in which it gave no value. In 58 tests of r²SCAN, PBEsol and RPBE on small cells, these settings gave forces within 0.5% of those at 600 eV with the default cores.", "doubts": ["Some of these results are doubtful; see the notes after them."], "charge": {"at_the_core": 1, "in_the_perfect_crystal": 1}, "binding_energy_eV": {"r²SCAN": 0.86, "HSE06": 0.87, "dielectric-dependent r²SCAN hybrid": 0.93}, "agreement": "All find attraction. They span 0.07 eV, or 8% of their mean size.", "by_charge": {"+3": {"r²SCAN at the core": "2 P at 2.21–2.23 Å, 0.0 μB, but not stable while the clean core is neutral, so the core itself may hold these carriers", "r²SCAN in the perfect crystal": "leaves holes in a band"}, "+2": {"r²SCAN at the core": "2 P + 1 In at 2.19–2.72 Å, 1.0 μB, but not stable while the clean core is neutral, so the core itself may hold these carriers", "r²SCAN in the perfect crystal": "not calculated"}, "+1": {"r²SCAN at the core": "2 P + 1 In at 2.18–2.69 Å, 0.0 μB", "r²SCAN in the perfect crystal": "3 P + 3 In at 2.38–2.76 Å, 0.0 μB", "binding_eV": {"r²SCAN": 0.86, "HSE06": 0.87}}, "0": {"r²SCAN at the core": "2 P at 2.18–2.20 Å, 1.0 μB", "r²SCAN in the perfect crystal": "leaves electrons in a band"}, "−1": {"r²SCAN at the core": "2 P at 2.17 Å, 0.0 μB", "r²SCAN in the perfect crystal": "leaves electrons in a band"}, "−3": {"r²SCAN at the core": "changes the other dislocation's bonds, probably by passing carriers to it", "r²SCAN in the perfect crystal": "not calculated"}}, "charge_levels": {"about": "Transitions between the charges that count, in eV above the perfect crystal's valence edge, so with no shallow, hydrogen-like ones. HSE06 has only the charges that r²SCAN makes stable in or near its gap, at the core or in the crystal. The core's are given only within the window in which the clean core stays neutral, as judged by the clean array's bands and by opening a bond to trap two carriers.", "r²SCAN": {"crystal's_gap": 1.03, "in_the_perfect_crystal": "none found", "window": [0.25, 0.93], "at_the_core": {"+1/−1": 0.82}, "binding_eV_with_the_Fermi_level_at_the_window's_ends": [0.86, 1.07]}, "HSE06": {"crystal's_gap": 1.36, "in_the_perfect_crystal": "none found", "window": [0.55, 1.25], "at_the_core": {"+1/−1": 1.08}, "binding_eV_with_the_Fermi_level_at_the_window's_ends": [0.87, 1.21]}}, "by_place": {"about": "r²SCAN's binding at each unlike place that it relaxed, with the charge +1 there and in the perfect crystal.", "columns": ["x from the core's middle (Å)", "y", "the clean site's volume (% over the crystal's)", "nearest atoms", "binding (eV)"], "rows": [[0.4, -0.2, 1.5, "2 P + 1 In at 2.18–2.69 Å", 0.86], [-0.7, 1.3, 2.9, "3 P + 1 In at 2.27–2.77 Å", 0.45], [3.7, -0.2, -0.9, "2 P + 1 In at 2.18–2.60 Å", 0.42], [0.4, 2.1, 1.7, "3 P + 3 In at 2.31–2.84 Å", 0.38], [-0.8, 2.0, 1.1, "3 P + 2 In at 2.36–2.87 Å", 0.31], [-1.3, 6.0, -0.2, "4 P + 3 In at 2.43–2.98 Å", 0.15]]}, "structures_in_r²SCAN": {"about": "Of the main states. Atoms are given in Å from the guest, with z along the line, and at the core y normal to {111}. The crystal's nearest neighbours are 2.56 Å apart. An interstitial's clean site is the six nearest atoms of the clean cell. A Löwdin charge depends on its basis, and suits only a comparison of the two places.", "clean_core": {"period_ang": 8.35, "in_8.35_ang_of_line": {"rings_of_3_4_5_or_7_atoms": {"5": 4, "7": 8}, "atoms_without_their_four_usual_neighbours": {"In bonded to 1 In and 3 P": 2, "P bonded to 3 In and 1 P": 2}}, "shortest_and_longest_bonds_ang": {"In–P": [2.52, 2.69], "P–P": [2.26, 2.26], "In–In": [2.95, 2.95]}, "least_and_greatest_bond_angle_deg": [90, 128]}, "at_the_core": {"ang_from_the_core's_middle": 0.4, "clean_site's_Voronoi_volume_percent_over_the_crystal's": 1.5, "electron's_potential_energy_at_the_clean_site_over_the_far_atoms'_eV": -0.2, "nearest_atoms": "2 P + 1 In at 2.18–2.69 Å", "host_atoms_that_moved_over_0.3_bonds": 2, "Lowdin_charge_e": 0.69, "moment_added_to_the_cell_muB": 0.0, "charge_correction_eV": 0.05, "atoms": ["Cu 0.00 0.00 0.00", "P 0.00 -0.03 2.18", "P 0.08 0.01 -2.22", "In -1.93 1.24 -1.41", "In 2.31 0.96 -1.16", "In -0.14 -2.54 -1.97", "In -0.13 -2.55 2.26", "P 1.08 -3.38 0.17", "P 3.47 0.03 0.92", "In 2.20 0.88 3.05", "P 2.06 3.41 -0.37", "In -1.76 1.10 3.53", "P -4.10 0.11 -1.03", "In 3.48 -2.51 0.55", "P -1.65 3.69 -1.77", "P -2.55 -3.28 1.68", "In -3.81 -2.44 -0.48", "P -1.64 3.51 2.45"]}, "in_the_perfect_crystal": {"nearest_atoms": "3 P + 3 In at 2.38–2.76 Å", "host_atoms_that_moved_over_0.3_bonds": 0, "Lowdin_charge_e": 0.81, "moment_added_to_the_cell_muB": 0.0, "charge_correction_eV": 0.05, "atoms": ["Cu 0.00 0.00 0.00", "P -0.33 -2.29 -0.56", "P 2.05 1.07 -0.56", "P -1.51 1.07 1.49", "In 2.20 -1.56 -0.58", "In -1.61 -1.56 1.62", "In 0.93 2.03 1.62", "P -1.53 1.08 -2.66", "In -1.55 -1.48 -2.69", "In 0.88 1.96 -2.69", "In -2.77 1.96 -0.58", "P 2.11 1.08 3.65", "P -0.32 -2.35 3.65", "P 3.32 -2.35 1.55", "In 2.09 -1.48 3.61"]}}, "notes_on_the_results": {"doubts": ["Atoms over two bonds from the defect moved by up to 0.9 Å, so the core has shifted or been rebuilt, and the value holds for one defect in each 17 Å of line."]}, "run_times": ["r²SCAN relaxation of the host alone in the dipole's cell, with a search for lower electronic states, in our DFT code (576 atoms): 54 s on one H200.", "a search of a defect's sites and shapes, with the learned potential PET-MAD, 2 runs (576 atoms): 321 to 422 s each on 16 vCPUs (AMD EPYC, Intel Xeon).", "r²SCAN relaxation of the defect in the dipole's cell, with a search for lower electronic states, in our DFT code, 25 runs (577 atoms): 68 to 226 s each on one H100.", "relaxations with a learned potential, and not DFT, 14 runs (577 atoms): 5 to 22 s each on one shared H100.", "r²SCAN relaxation of the host after the guest has left, in the dipole's cell, with a search for lower electronic states, in our DFT code, 5 runs (576 atoms): 59 to 73 s each on one H100.", "HSE06 single point of the defect in the dipole's cell, with a search for lower electronic states, in our DFT code, 3 runs (577 atoms): 148 to 154 s each on one H100.", "HSE06 single point of the host alone in the dipole's cell, with a search for lower electronic states, in our DFT code (576 atoms): 109 s on one H200.", "r²SCAN relaxation of carriers that the clean core traps, in the dipole's cell, with a search for lower electronic states, in our DFT code, 3 runs (576 atoms): 59 to 450 s each on one H200.", "r²SCAN relaxation of carriers that the clean core traps, in the dipole's cell, with a search for lower electronic states, in our DFT code (576 atoms): 65 s on one H100.", "HSE06 single point of carriers that the clean core traps, in the dipole's cell, with a search for lower electronic states, in our DFT code, 2 runs (576 atoms): 107 to 114 s each on one H200.", "dielectric-dependent r²SCAN hybrid single point of the defect in the dipole's cell, with a search for lower electronic states, in our DFT code (577 atoms): 188 s on one H100.", "dielectric-dependent r²SCAN hybrid single point of the host alone in the dipole's cell, with a search for lower electronic states, in our DFT code (576 atoms): 151 s on one H100.", "r²SCAN relaxation of the host alone in the perfect supercell, with a search for lower electronic states, in our DFT code (576 atoms): 46 s on one H100.", "r²SCAN relaxation of the defect in the perfect supercell, with a search for lower electronic states, in our DFT code, 7 runs (577 atoms): 66 to 73 s each on one H100.", "HSE06 single point of the defect in the perfect supercell, with a search for lower electronic states, in our DFT code (577 atoms): 141 s on one H100.", "HSE06 single point of the host alone in the perfect supercell, with a search for lower electronic states, in our DFT code (576 atoms): 111 s on one H200.", "dielectric-dependent r²SCAN hybrid single point of the defect in the perfect supercell, with a search for lower electronic states, in our DFT code (577 atoms): 178 s on one H100.", "dielectric-dependent r²SCAN hybrid single point of the host alone in the perfect supercell, with a search for lower electronic states, in our DFT code (576 atoms): 148 s on one H200."]}